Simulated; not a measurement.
{"material": "amorphous SiO₂/largely crystalline HfO₂ with an oxide layer of 75% Ce and 25% Al", "family": "dipole layers between amorphous silica and largely crystalline hafnia", "design": {"dopant": "Al", "codopant": "Ce", "share": 75}, "added_cations_1e14_per_cm2": {"Al": 1.81, "Ce": 5.44}, "method": "Learned potentials made this structure. NEP89 quenched the two films, and PET-MAD relaxed them, and then, with every mass set to 25 u, melted the middle of the stack at 5000 K, held it at 3200 K for 4.5 ps, cooled it to 1400 K in 9 ps and then to 100 K, and relaxed it. r²SCAN at 500 eV (PAW, Γ point, dipole correction) then relaxed it for up to 12 steps, towards 0.12 eV/Å. Atoms tagged 0 stayed where the potentials put them, and those tagged 2 moved as one body. The undoped stacks' and crystalline oxides' values were calculated beforehand in the DFT code, with the same PAW files. A threshold shift is the vacuum step of a blank, which is the same stack with a layer of HfO₂, less this stack's.", "check_against_measurements": "This method missed its check: for six elements, differences between mean shifts were 0.32 V off, where 0.25 was allowed and predicting no change gives 0.44. That supports a large change's direction, and not its size. The other quantities are unchecked. Measured with Al alone, in other stacks: +40 mV for each 10¹⁴/cm² (Suarez-Segovia et al., IEEE Electron Device Letters), and +0.12 V for 0.56 nm of its oxide (Zheng et al., IEEE Transactions on Electron Devices, 2022). No measured shift was compared for Ce.", "limits": "There is no silicon channel, gate metal or fixed charge, and the layer was put at the interface by hand. The potentials have no explicit long-range electrostatics. PET-MAD's energies favour large dipoles more than r²SCAN's do, so it probably exaggerates differences between layers. The slab's free faces can set its gap. The melt's height is fixed by an assumed volume for each oxide, which the added thickness mostly repeats.", "note": "This is one small glass. Its step scatters from glass to glass by 0.6 to 1.2 V, depending on the layer, so only the mean of many is a prediction. A state's shares are as the DFT code divides it among the atoms, and another division would give other shares.", "zero_of_the_shifts": "The blank only adds HfO₂ to HfO₂, which should shift nothing, yet its vacuum step lies 0.26 ± 0.05 V from that of the stack with no layer, for an unknown cause. So the zero of these shifts is unsure by about that much, and those from the blank were mostly more negative than the measured ones.", "threshold_shift_of_all_cells_V": {"mean": -0.369, "standard_error": 0.062, "cells": 121, "mean_from_the_stack_with_no_layer": -0.102}, "r2SCAN": {"vacuum_step_hafnia_less_silica_eV": -0.598, "slab_gap_eV": 0.888, "highest_filled_state_shares": {"O": 0.95, "Si": 0.0, "Hf": 0.05, "Al": 0.0, "Ce": 0.0}, "lowest_empty_state_shares": {"O": 0.04, "Si": 0.0, "Hf": 0.0, "Al": 0.0, "Ce": 0.96}, "threshold_shift_V": -1.029, "largest_force_left_eV_per_angstrom": 0.077, "dopants": {"Al": {"effective_coordination_number": 4.94, "oxygen_bond_angstrom": 1.864, "share_of_its_oxygens_on_Si": 0.4, "share_of_its_oxygens_on_Hf": 0.6}, "Ce": {"effective_coordination_number": 4.87, "oxygen_bond_angstrom": 2.23, "share_of_its_oxygens_on_Si": 0.28, "share_of_its_oxygens_on_Hf": 0.79}}, "Si_O_Si_bridges": 39, "oxygens_on_one_Si": 18, "O_O_bonds": 0}, "structure_from_the_learned_potentials": {"cell_angstrom": [10.5, 10.5, 30.0], "elements": "O O O Si O Si Si Si O O O O O O Si O Si Si O O O O O O Si O Si O O Si Si Si O Si O O O Si Si O O O O O O O O Si O O O Si O Si O O O O O O Si O Si O Si O Si O Si O Si O O O O O O O Hf O O O O O O Hf Hf Hf O Hf O Hf O O Hf O O O O O O O O O O Hf O O Hf O O O O Hf O Hf Hf O O O O Hf O Hf O O Hf O O O Hf Hf O O Hf Hf Hf Hf O Hf Hf O O Hf Al O Ce O O O O O Ce O O O O O O Ce O Ce Ce O Al O Ce", "tags": "10100011111111100111100011000101010111110011101110101110000000100111000011211211212212221111122212121121122211221111222221211221111121222221222111111111111111111111111", "positions_angstrom": [[3.384, 9.103, 11.775], [4.009, 0.845, 6.057], [9.705, 8.018, 17.081], [4.506, 9.771, 6.172], [3.148, 3.468, 6.524], [2.521, 4.906, 7.121], [5.7, 6.403, 10.355], [9.141, 2.948, 9.557], [3.217, 0.623, 13.419], [6.098, 3.729, 12.393], [3.888, 2.316, 20.171], [9.375, 8.731, 10.588], [5.305, 0.858, 15.013], [0.927, 5.263, 12.69], [6.474, 3.579, 10.854], [4.399, 2.02, 8.417], [7.486, 9.611, 6.363], [4.87, 1.168, 9.753], [7.551, 9.163, 12.413], [3.637, 1.017, 10.781], [1.223, 7.88, 15.267], [7.993, 0.663, 6.222], [10.472, 0.589, 6.606], [8.596, 8.468, 5.949], [6.887, 7.71, 12.696], [2.895, 2.038, 15.676], [9.773, 7.464, 6.505], [3.448, 8.718, 5.461], [9.188, 4.302, 8.634], [2.902, 0.138, 11.91], [3.411, 1.947, 7.119], [9.101, 9.485, 12.013], [0.634, 7.739, 5.615], [9.715, 0.68, 19.689], [2.069, 1.305, 7.778], [1.33, 0.331, 11.57], [9.293, 0.618, 11.89], [8.482, 5.746, 14.643], [0.166, 1.463, 11.635], [8.076, 3.371, 10.679], [2.666, 6.396, 6.413], [0.243, 10.16, 9.002], [1.226, 7.666, 10.027], [2.156, 3.856, 10.967], [7.942, 0.926, 14.789], [9.349, 5.873, 6.432], [5.643, 10.198, 9.807], [1.61, 3.801, 12.52], [4.254, 6.667, 11.144], [8.902, 1.745, 8.5], [5.951, 2.161, 10.353], [9.834, 4.478, 7.146], [5.898, 4.85, 9.99], [3.678, 0.696, 14.969], [10.453, 2.416, 10.331], [1.863, 9.152, 7.301], [10.144, 7.732, 8.082], [6.03, 9.548, 5.59], [9.42, 3.087, 6.34], [0.948, 4.583, 7.294], [9.185, 1.55, 6.9], [3.348, 5.159, 8.478], [3.898, 7.721, 12.441], [7.209, 9.273, 7.926], [2.166, 7.961, 6.186], [1.823, 2.514, 18.777], [0.013, 8.58, 9.443], [3.02, 10.083, 15.929], [1.078, 0.036, 7.662], [4.611, 9.432, 7.769], [5.838, 8.989, 8.724], [5.655, 7.423, 9.112], [7.633, 3.011, 16.324], [8.436, 4.255, 14.03], [1.698, 4.294, 24.487], [9.824, 5.504, 18.454], [0.398, 7.486, 20.77], [4.137, 0.785, 24.537], [3.42, 3.983, 15.292], [5.61, 4.169, 20.967], [1.733, 2.548, 22.53], [4.106, 5.774, 19.816], [1.697, 0.794, 24.483], [6.95, 7.789, 24.488], [10.499, 2.706, 17.023], [5.574, 4.288, 23.014], [0.326, 4.291, 23.012], [8.243, 6.037, 24.112], [2.924, 3.65, 13.434], [6.985, 2.778, 20.318], [7.886, 7.402, 19.883], [8.853, 1.41, 16.585], [0.602, 2.536, 12.776], [4.14, 4.287, 24.538], [5.574, 0.786, 23.015], [9.387, 0.79, 24.539], [3.259, 9.114, 20.0], [1.735, 9.539, 22.529], [0.023, 0.297, 15.741], [9.39, 4.289, 24.537], [7.92, 8.858, 15.357], [0.389, 0.783, 20.814], [9.706, 2.542, 22.722], [6.174, 3.194, 18.598], [4.147, 4.186, 17.254], [8.241, 9.537, 24.113], [9.711, 9.542, 22.724], [4.458, 2.537, 22.724], [6.309, 4.408, 16.992], [10.422, 0.384, 18.26], [6.984, 6.04, 22.528], [9.709, 6.04, 22.718], [0.079, 4.394, 20.828], [9.99, 8.932, 15.178], [2.963, 0.361, 18.233], [0.156, 3.682, 18.927], [8.24, 2.539, 24.114], [4.459, 9.536, 22.721], [6.986, 9.534, 22.53], [6.949, 4.291, 24.484], [1.699, 7.788, 24.481], [3.977, 9.184, 17.673], [1.735, 6.036, 22.525], [6.225, 6.008, 20.213], [2.664, 7.683, 17.907], [4.46, 6.037, 22.721], [0.323, 0.793, 23.014], [9.005, 2.197, 19.492], [6.098, 0.822, 20.799], [7.918, 4.694, 20.299], [6.775, 9.443, 20.394], [3.513, 3.966, 19.087], [9.391, 7.787, 24.534], [9.998, 6.301, 14.814], [0.326, 7.788, 23.009], [5.578, 7.786, 23.014], [2.99, 6.036, 24.11], [2.989, 2.538, 24.113], [4.139, 7.786, 24.538], [9.418, 6.106, 20.35], [2.991, 9.536, 24.112], [6.983, 2.537, 22.531], [6.946, 0.788, 24.484], [1.454, 1.147, 17.075], [1.277, 6.394, 14.082], [5.526, 8.947, 16.289], [0.906, 6.629, 17.065], [2.748, 6.989, 13.219], [5.747, 9.056, 18.737], [7.709, 6.765, 13.657], [5.337, 7.942, 13.159], [5.586, 7.783, 20.992], [2.695, 0.774, 20.406], [1.805, 5.064, 18.782], [7.519, 0.121, 17.222], [5.429, 4.119, 15.119], [2.006, 5.374, 15.454], [8.586, 10.111, 20.011], [6.242, 6.08, 18.183], [6.961, 2.768, 14.091], [10.042, 8.926, 13.185], [2.198, 5.78, 10.259], [7.396, 7.934, 17.317], [6.885, 6.894, 11.295], [6.672, 10.234, 15.618], [7.658, 5.844, 16.071], [2.583, 7.2, 20.299]]}, "structure_after_r2SCAN": {"cell_angstrom": [10.5, 10.5, 30.0], "elements": "O O O Si O Si Si Si O O O O O O Si O Si Si O O O O O O Si O Si O O Si Si Si O Si O O O Si Si O O O O O O O O Si O O O Si O Si O O O O O O Si O Si O Si O Si O Si O Si O O O O O O O Hf O O O O O O Hf Hf Hf O Hf O Hf O O Hf O O O O O O O O O O Hf O O Hf O O O O Hf O Hf Hf O O O O Hf O Hf O O Hf O O O Hf Hf O O Hf Hf Hf Hf O Hf Hf O O Hf Al O Ce O O O O O Ce O O O O O O Ce O Ce Ce O Al O Ce", "tags": "10100011111111100111100011000101010111110011101110101110000000100111000011211211212212221111122212121121122211221111222221211221111121222221222111111111111111111111111", "positions_angstrom": [[3.614, 9.277, 11.799], [4.009, 0.845, 6.057], [10.1, 8.209, 17.198], [4.506, 9.771, 6.172], [3.148, 3.468, 6.524], [2.521, 4.906, 7.121], [5.887, 6.531, 10.448], [9.253, 2.941, 9.551], [3.545, 0.713, 13.563], [6.25, 3.441, 12.399], [4.254, 2.417, 20.364], [9.612, 8.706, 10.718], [5.7, 0.991, 15.125], [1.211, 5.456, 12.77], [6.688, 3.562, 10.873], [4.399, 2.02, 8.417], [7.486, 9.611, 6.363], [5.052, 1.269, 9.731], [7.851, 9.352, 12.524], [4.053, 1.271, 10.998], [1.559, 8.048, 15.394], [7.993, 0.663, 6.222], [10.472, 0.589, 6.606], [8.596, 8.468, 5.949], [7.118, 7.928, 12.738], [3.327, 2.192, 15.796], [9.773, 7.464, 6.505], [3.448, 8.718, 5.461], [9.188, 4.302, 8.634], [3.228, 0.34, 12.018], [3.411, 1.947, 7.119], [9.412, 9.592, 12.088], [0.634, 7.739, 5.615], [10.075, 0.902, 19.849], [2.069, 1.305, 7.778], [1.683, 0.593, 11.601], [9.608, 0.701, 11.841], [8.739, 5.979, 14.691], [0.428, 1.619, 11.591], [8.306, 3.391, 10.782], [2.666, 6.396, 6.413], [0.243, 10.16, 9.002], [1.382, 7.687, 9.918], [2.345, 3.989, 11.042], [8.34, 1.159, 14.956], [9.349, 5.873, 6.432], [5.69, 10.236, 9.78], [1.809, 3.958, 12.606], [4.458, 6.791, 11.273], [8.902, 1.745, 8.5], [6.243, 2.296, 10.011], [9.834, 4.478, 7.146], [6.132, 4.966, 10.206], [4.067, 0.828, 15.095], [10.654, 2.472, 10.22], [1.863, 9.152, 7.301], [10.144, 7.732, 8.082], [6.03, 9.548, 5.59], [9.42, 3.087, 6.34], [0.948, 4.583, 7.294], [9.185, 1.55, 6.9], [3.348, 5.159, 8.478], [4.124, 7.92, 12.519], [7.209, 9.273, 7.926], [2.166, 7.961, 6.186], [2.316, 2.747, 18.83], [0.092, 8.571, 9.433], [3.454, 10.216, 16.08], [1.078, 0.036, 7.662], [4.611, 9.432, 7.769], [5.838, 8.989, 8.724], [5.655, 7.423, 9.112], [7.917, 3.213, 16.537], [8.705, 4.463, 14.123], [2.085, 4.505, 24.654], [10.279, 5.701, 18.629], [0.812, 7.642, 20.897], [4.524, 0.996, 24.704], [3.74, 4.159, 15.357], [5.975, 4.367, 21.14], [2.12, 2.758, 22.697], [4.551, 5.932, 19.936], [2.084, 1.005, 24.65], [7.336, 7.999, 24.654], [10.891, 2.929, 17.189], [5.961, 4.499, 23.18], [0.713, 4.502, 23.178], [8.63, 6.248, 24.278], [3.093, 3.742, 13.542], [7.312, 2.977, 20.476], [8.29, 7.595, 20.013], [9.231, 1.657, 16.758], [0.72, 2.745, 12.737], [4.526, 4.498, 24.704], [5.961, 0.997, 23.181], [9.774, 1.001, 24.706], [3.631, 9.238, 20.145], [2.122, 9.75, 22.696], [0.4, 0.493, 15.913], [9.777, 4.5, 24.704], [8.295, 9.039, 15.446], [0.747, 1.038, 20.976], [10.093, 2.753, 22.888], [6.309, 3.516, 18.795], [4.449, 4.438, 17.298], [8.628, 9.748, 24.28], [10.098, 9.753, 22.89], [4.845, 2.748, 22.891], [6.596, 4.639, 17.078], [10.839, 0.633, 18.444], [7.371, 6.25, 22.695], [10.096, 6.25, 22.885], [0.465, 4.576, 20.992], [10.345, 9.144, 15.295], [3.31, 0.498, 18.388], [0.652, 3.901, 19.104], [8.627, 2.75, 24.281], [4.846, 9.747, 22.888], [7.372, 9.744, 22.697], [7.336, 4.502, 24.651], [2.086, 7.999, 24.648], [4.368, 9.347, 17.844], [2.122, 6.247, 22.692], [6.622, 6.21, 20.358], [3.077, 7.82, 18.042], [4.846, 6.248, 22.888], [0.71, 1.003, 23.181], [9.318, 2.387, 19.622], [6.522, 1.034, 20.941], [8.289, 4.878, 20.445], [7.176, 9.643, 20.564], [4.056, 4.073, 19.214], [9.778, 7.998, 24.7], [10.247, 6.57, 14.825], [0.713, 7.999, 23.176], [5.964, 7.997, 23.181], [3.377, 6.247, 24.276], [3.376, 2.749, 24.279], [4.526, 7.997, 24.704], [9.797, 6.28, 20.521], [3.378, 9.746, 24.278], [7.37, 2.748, 22.698], [7.333, 0.998, 24.651], [1.843, 1.359, 17.224], [1.539, 6.58, 14.186], [5.954, 9.117, 16.467], [1.307, 6.821, 17.193], [2.994, 7.216, 13.341], [6.138, 9.294, 18.905], [7.899, 6.91, 13.663], [5.573, 8.162, 13.214], [5.992, 7.977, 21.148], [3.052, 0.856, 20.567], [2.277, 5.261, 19.006], [7.958, 0.292, 17.357], [5.745, 4.324, 15.159], [2.282, 5.526, 15.531], [8.998, 10.274, 20.154], [6.655, 6.295, 18.308], [7.283, 2.916, 14.204], [10.376, 9.133, 13.284], [2.43, 5.888, 10.314], [7.8, 8.122, 17.47], [7.061, 7.205, 11.279], [7.09, 10.413, 15.767], [7.945, 6.064, 16.131], [2.963, 7.265, 20.455]]}, "run_times": ["melt and quench of 2 cells with the learned potential PET-MAD, 64 runs (167 atoms): 2,063 to 5,557 s each on 4 vCPUs (AMD EPYC, Intel Xeon).", "r²SCAN relaxation, 128 runs (167 atoms): 404 to 10,695 s each on 16 vCPUs (AMD EPYC, Intel Xeon).", "HSE06 single point, 3 runs (167 atoms): 471 to 1,102 s each on 16 vCPUs (AMD EPYC, Intel Xeon)."]}